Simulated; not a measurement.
{"formula": "CrMnFe2N", "space_group": "P4/mmm", "property": "optical response and colour of a metal", "method": {"name": "r²SCAN", "program": "dft", "known_error": "In our tests on 21 metals, its reflectance near 633 nm missed the measured one by 4 percentage points in the median, but by 19 to 28 in copper, TiN and AuAl₂, and in an earlier test by 38 in VN."}, "notes": ["The spectrum is that of independent particles, without local fields or spin–orbit coupling. The free electrons' damping isn't calculated, but taken as 0.1 eV. The transitions between bands are smeared by 0.1 eV, and their lifetimes, which would smooth peaks and dips, are left out.", "A reflectance is a flat surface's at normal incidence, and the colour is that of its mirror reflection in daylight. They and ε are means over polarisations. The film is free-standing and has that mean ε, and the sunlight is AM1.5G. The sphere is far smaller than the wavelength, and a value for a range is a mean over photon energy.", "These are the figures of the magnetic order that is given, and can change much with that order. The plasma energy and colour can be far off if the moments are false.", "The lowest plasmon is taken as the first energy at which ε₁ rises through zero with an ε₂ under 2, or under 5 if that zero is sharp. The strongest peak of energy loss can lie far higher. Over 8 eV ε₁ often grazes zero, so the plasmon can be many eV wide, and another zero could have counted. Its energy hasn't been tested against measurement.", "The remaining notes are on the crystal's structure and ground state.", "r²SCAN can give a metal moments that are too large, or that the real one lacks, and can choose the wrong order.", "r²SCAN puts the magnetic metals Cr, Fe and Co too low in energy beside many of their compounds, so this crystal's energy above the hull may be too high."], "values": {"unscreened_plasma_energy_of_free_electrons_eV": 3.75, "least_unscreened_plasma_energy_over_polarisations_eV": 3.35, "polarisation_of_plasmon_and_onset": "across c", "lowest_plasmon_eV": 12.72, "interband_onset_eV": null, "reflectance_percent": {"450 nm": 50, "550 nm": 50, "633 nm": 49, "650 nm": 49}, "permittivity_at_633_nm": {"ε1": 7.0, "ε2": 19}, "interband_ε2": {"0.5 eV": 32, "0.75 eV": 18, "1 eV": 21, "1.25 eV": 23, "1.5 eV": 18, "2 eV": 19, "3 eV": 13, "5 eV": 7.9}, "colour_CIELAB": {"L*": 76, "a*": -1, "b*": 0, "C*": 1}, "sunlight_absorbed_by_an_opaque_piece_percent": 48, "daylight_through_a_10_nm_film_percent": 23, "width_of_hyperbolic_range_eV": 0.0, "absorption_of_a_small_sphere_in_water_um2_per_um3": {"400 to 700 nm": 14, "700 to 1350 nm": 5.8}, "mean_interband_ε2_from_800_to_2500_nm": 21}, "structure": {"cell": {"a": 3.821, "c": 3.939}, "sites": [["Cr", "1a", 0, 0, 0], ["Mn", "1c", 0.5, 0.5, 0], ["Fe", "2e", 0, 0.5, 0.5], ["N", "1b", 0, 0, 0.5]], "relaxed_in": "r²SCAN", "starting_structure": "a calculated one from the Alexandria database"}, "ground_state": {"method": "r²SCAN", "program": "dft", "energy_above_hull_meV_per_atom": 206, "magnetic_order": "ferrimagnetic"}, "notes_on_the_results": {"notes": ["The free electrons' plasma energy is 3.75 eV (3.9 across c and 3.3 along c). The plasmon is given for light polarised across c, where the crystal conducts best. That polarisation's ε₁ first rises through zero at 0.84 eV, but with an ε₂ of 22 that is too damped to count as a plasmon. The lowest zero that is sharp, or has little loss, is the plasmon at 12.72 eV.", "For light polarised across c, the ε₂ of the transitions between bands is already over 1 at 0.3 eV, the lowest energy that is looked at, so no onset is given. A clear window, in which it stays under 1 just above the plasmon, is looked for only where the plasmon lies under 5 eV.", "At 633 nm, depending on the polarisation, it reflects 48% across c and 51% along c, a contrast of 3 points.", "The absorption of a small sphere of it in water has no strong, clear peak between 0.5 and 5 eV, but rises to 66 μm² per μm³ by 5 eV. The sphere's plasmon needs ε₁ near −3.5 and a small ε₂.", "From 6.43 eV to 6.99 eV, ε₁ is negative for one polarisation and positive for another, and that is the widest of several such stretches. But to count as hyperbolic it has to be larger in size than ε₂ in both, and no such range is 0.05 eV wide. Within that stretch it comes nearest at 6.76 eV, where ε is −1.1 + 6.1i across c and 1.1 + 6.1i along c."]}, "run_times": {"this_property": ["r²SCAN single point with independent-particle optics (5 atoms, 1,568 k-points, 392-point k-mesh for the optics, 76 bands, k·p interpolation between the k-points, spin-polarised): 1.7 min on 4 vCPUs (Intel Xeon)."]}}